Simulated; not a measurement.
{"formula": "Zr6Rh7Ga16", "space_group": "Fm-3m", "property": "electric field gradients and quadrupole couplings", "method": {"name": "r²SCAN", "program": "dft", "known_error": "In our tests on 74 crystals, 83 quadrupole couplings of various elements lay typically 10% from the measured ones, and within 25% four times in five, though small ones can be far off."}, "notes": ["The gradients are for atoms at rest. Vzz is the tensor's principal value of largest size. A coupling is the size of eQVzz/h, for the isotope's tabulated quadrupole moment Q (Stone, IAEA, INDC(NDS)-0833, 2021). A site's number counts its element's sites in the structure's order."], "caution": "Some of these results are doubtful; see the notes after them.", "values": {"sites": {"Zr": {"Vzz_1e21_V_per_m2": 7.7, "asymmetry": 0.0, "isotope": "91Zr", "quadrupole_coupling_size_MHz": 32.8, "highest_NQR_line_MHz": 9.83}, "Rh1": {"Vzz_1e21_V_per_m2": 0.0}, "Rh2": {"Vzz_1e21_V_per_m2": -6.85, "asymmetry": 0.22}, "Ga1": {"Vzz_1e21_V_per_m2": 2.1, "asymmetry": 0.0, "Vzz_axis": "along ⟨111⟩ (towards a neighbouring Rh)", "isotope": "69Ga", "quadrupole_coupling_size_MHz": 8.67, "highest_NQR_line_MHz": 4.33}, "Ga2": {"Vzz_1e21_V_per_m2": 5.7, "asymmetry": 0.0, "Vzz_axis": "along ⟨111⟩", "isotope": "69Ga", "quadrupole_coupling_size_MHz": 23.6, "highest_NQR_line_MHz": 11.8}}}, "structure": {"cell": {"a": 12.305}, "sites": [["Zr", "24e", 0.3028, 0, 0], ["Rh", "4a", 0, 0, 0], ["Rh", "24d", 0, 0.25, 0.25], ["Ga", "32f", 0.123, 0.123, 0.123], ["Ga", "32f", 0.3445, 0.3445, 0.3445]], "relaxed_in": "r²SCAN", "starting_structure": "a calculated one from the Materials Project"}, "ground_state": {"method": "r²SCAN", "program": "dft", "energy_above_hull_meV_per_atom": 40, "magnetic_order": "none"}, "notes_on_the_results": {"notes": ["By Löwdin's projections, Ga1's p orbital along the axis of Vzz holds 0.69 electrons, and the two across it 0.76 each on average; Ga2's p orbital along the axis of Vzz holds 0.70 electrons, and the two across it 0.80 each on average. These counts move charge from anions to cations, so they compare only between sites with like neighbours, and to about 0.03 electron. In our tests an imbalance of under 0.2 electron followed the gradient poorly.", "At Zr and Rh2, a coarser mesh of k-points may change the gradient by up to a quarter, or by 0.04 × 10²¹ V/m² where it is small."]}, "run_times": {"this_property": ["r²SCAN single point with electric field gradients (29 atoms, 6×6×6 k-mesh): 15 s on 16 vCPUs (AMD EPYC).", "r²SCAN single point with electric field gradients (29 atoms, 5×5×5 k-mesh): 25 s on 4 vCPUs (AMD EPYC).", "r²SCAN single point (29 atoms, 6×6×6 k-mesh): 21 s on 16 vCPUs (AMD EPYC).", "Together these used 11 vCPU-minutes."]}}